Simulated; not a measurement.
{"formula": "ZrNi4Zn", "space_group": "F-43m", "property": "thermal expansion", "method": {"name": "the quasi-harmonic approximation to first order (Grüneisen's relation), by finite displacements in r²SCAN", "program": "The DFT code for the forces and stresses, with our own scripts for the phonons and their sums", "known_error": "In our test of r²SCAN on 24 metals, mostly elements, the mean coefficient near 300 K was typically 10% from the measured one, and nine in ten were within 27%."}, "notes": ["The phonons are frozen waves at 2 special wavevectors, in supercells of up to 12 atoms, with the crystal pulled and pushed by up to 0.8%.", "The modes and the stiffness are kept as at 0 K, so above 300 K a real crystal's coefficient usually rises further than these do.", "The full quasi-harmonic approximation, which lets the crystal soften as it swells, is no surer than the first order. Here the full approximation takes each frequency as a straight line in the strain. In our test on seven cubic crystals, a fifth to a third of its rise over the first-order value came from that simplification.", "In our test, a finer set of wavevectors typically moved the Grüneisen parameter of a group of modes by under 0.1, but by up to 0.4, and its mean frequency by up to 6%.", "The listed modes are at the volume of 0 K, and their Grüneisen parameters are for pressure from all sides. A single mode's is less sure than a group's, above all at a low frequency.", "Left out are defects, melting and other changes of phase, and any anharmonicity beyond the modes' shift with strain.", "In our test the first-order coefficient in plain r²SCAN was 15% too low for Ti, and 11% for Cu.", "A mean coefficient is over the directions, and at one temperature unless a range is named. The bulk moduli are Reuss's bound. Those at 0 and 300 K are the static lattice's at those temperatures' volumes, so they have only the softening that comes from swelling. The modes are grouped by frequency, and their Grüneisen parameters are weighted by heat capacity. Those, the thermal pressures and any compliances are at the volume of 0 K with zero-point motion, and the mean coefficient is the thermal pressure over three times the modulus there."], "values": {"mean_linear_expansion_at_300_K_1e-6_per_K": 10.6, "mean_linear_expansion_by_temperature_1e-6_per_K": {"100 K": 6.6, "200 K": 9.6, "300 K": 10.6, "400 K": 10.9, "500 K": 11.1, "700 K": 11.4, "1000 K": 11.6, "1300 K": 11.7}, "mean_linear_expansion_from_300_to_1000_K_1e-6_per_K": 11.3, "fully_quasi_harmonic_expansion_at_300_K_1e-6_per_K": 11.2, "electrons_part_of_expansion_1e-6_per_K": 0.1, "mean_gruneisen_parameter_at_300_K": 1.88, "mean_frequency_by_third_of_the_modes_cm-1": {"lowest": 104, "middle": 182, "highest": 271}, "gruneisen_parameter_by_third_of_the_modes": {"lowest": 1.9, "middle": 1.8, "highest": 2.0}, "part_of_mean_expansion_by_third_of_the_modes_1e-6_per_K": {"lowest": 3.7, "middle": 3.3, "highest": 3.4}, "thermal_pressure_at_300_K_MPa_per_K": 5.8, "zero_point_swelling_percent_of_volume": 0.45, "volume_at_300_K_Å3_per_atom": 12.73, "density_at_300_K_g_per_cm3": 8.51, "static_bulk_modulus_GPa": 187, "bulk_modulus_at_0_K_GPa": 183, "bulk_modulus_at_300_K_GPa": 179, "heat_capacity_at_constant_pressure_at_300_K_J_per_K_mol_atoms": 24.0, "specific_heat_at_300_K_J_per_g_K": 0.368, "electrons_part_of_heat_capacity_J_per_K_mol_atoms": 0.4, "calculated_wavevectors": [{"at": "L", "percent_of_zone": 50.0, "modes_as_cm-1_and_gruneisen_parameter": [[79, 2.0], [79, 2.0], [98, 0.7], [103, 2.0], [103, 2.0], [119, 2.3], [165, 1.9], [165, 1.9], [182, 1.96], [192, 1.78], [192, 1.78], [203, 2.0], [207, 2.08], [207, 2.08], [282, 1.88], [282, 1.88], [292, 1.83], [360, 2.0]]}, {"at": "X", "percent_of_zone": 50.0, "modes_as_cm-1_and_gruneisen_parameter": [[83, 1.5], [83, 1.5], [102, 2.5], [102, 2.5], [137, 2.2], [158, 1.7], [159, 1.4], [159, 1.4], [173, 1.78], [181, 1.71], [208, 2.33], [208, 2.33], [213, 1.88], [216, 2.11], [260, 1.75], [260, 1.75], [329, 1.95], [338, 1.92]]}]}, "structure": {"cell": {"a": 6.711}, "sites": [["Zr", "4a", 0, 0, 0], ["Ni", "16e", 0.6241, 0.6241, 0.6241], ["Zn", "4c", 0.25, 0.25, 0.25]], "relaxed_in": "r²SCAN", "starting_structure": "a calculated one from the Materials Project"}, "ground_state": {"method": "r²SCAN", "program": "dft", "energy_above_hull_meV_per_atom": 0, "magnetic_order": "none"}, "notes_on_the_results": {"notes": ["The wavevectors were chosen by the learned potentials PET-OMAD and PET-MAD, which give 11.5 and 10.5 × 10⁻⁶/K for the mean coefficient at 300 K, on structures that the potentials relaxed and DFT didn't. In our tests such a set typically missed a denser one's mean coefficient by 1%, and one time in ten by 4%.", "No mode at these wavevectors has a negative Grüneisen parameter.", "In DFT the crystal has no imaginary mode at the wavevectors that were calculated for these numbers, near the volume that zero-point motion gives it. The electrons are smeared by 0.25 eV, which can hide an instability that comes from states near the Fermi level. The crystal is stable throughout the zone in the learned potentials PET-OMAD, PET-MAD and PET-OMat, on structures that the potentials relaxed and DFT didn't.", "A separate calculation of its harmonic spectrum, by frozen waves, found no imaginary mode at its own wavevectors."]}, "run_times": {"this_property": ["The learned potential PET-OMAD, relaxation, and quasi-harmonic phonons in supercells (6-atom unit cell): 81 s on 4 vCPUs (AMD EPYC).", "The learned potential PET-MAD, relaxation, and quasi-harmonic phonons in supercells (6-atom unit cell): 86 s on 4 vCPUs (AMD EPYC).", "The learned potential PET-OMat, relaxation, and quasi-harmonic phonons in supercells (6-atom unit cell): 75 s on 4 vCPUs (AMD EPYC).", "r²SCAN single point, 8 runs (6 atoms, 11×11×11 k-mesh): 12 to 18 s each on 4 vCPUs (AMD EPYC), summing to 1.9 min.", "r²SCAN single point, 18 runs (12 atoms): from 14 s (196 k-points) to 25 s (192 k-points) on 16 vCPUs (AMD EPYC), summing to 5.5 min.", "Together these used 1.9 vCPU-hours."]}}